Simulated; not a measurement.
{"formula": "CuAl2Se3I", "space_group": "Cm", "property": "orbital make-up of the electronic states", "method": {"name": "r²SCAN+rVV10, with Löwdin's projections of the states", "program": "our DFT code", "known_error": "In our tests on 61 crystals, our DFT code and VASP agreed within 0.05 eV on a centre and 1 point on a share nine times in ten, but another choice of orbitals often changes a share by 10 to 60% of itself, and typically moves a centre by 0.1 eV, or by 0.3 for an early metal's d and 0.7 for a metal's p."}, "notes": ["Our DFT code projects the states on free atoms' orbitals, made orthogonal by Löwdin's method, and our own script averages over energy, so counts and shares are approximate.", "A shell's centre is the mean energy of the middle 80% of its filled states, over all its element's atoms, and its marks are the means around their 10% and 90% points. Its count includes its share of the bonds, so a formally empty shell has one too.", "Energies are from the valence-band top, and states are counted down to −12 eV, or −17 for Al 3p, Se 4p and I 5p. A shell may have gaps between its marks, so its centre is a mean and needn't be a level. Weight in a distant band can pull a mark far out, and the centre too.", "The shares of the highest filled and the lowest empty state are means over any states that are degenerate with them. Those within 0.3 eV can differ, since a flatter band nearby can outweigh that state.", "These states are calculated without spin–orbit coupling, which would split I 5p and Se 4p.", "The remaining notes are on the crystal's structure and ground state.", "r²SCAN binds monovalent Cu in halides too weakly against divalent Cu and the metal, by 0.3 to 0.5 eV for each Cu atom in our tests against measurement. So it makes the real CuCl, CuBr and CuI unstable, and halides with less Cu too stable.", "r²SCAN+rVV10 puts Cu's and Ag's filled d levels too high, so such a compound's gap is typically 0.6 to 1.1 eV too narrow, and can close."], "caution": "Some of these results are doubtful; see the notes after them.", "structure": {"cell": {"a": 13.094, "b": 3.881, "c": 6.955, "beta": 99.37}, "sites": [["Cu", "2a", 0, 0, 0], ["Al", "2a", 0.2611, 0, 0.7373], ["Al", "2a", 0.5081, 0, 0.4961], ["Se", "2a", 0.4456, 0, 0.8045], ["Se", "2a", 0.6977, 0, 0.5432], ["Se", "2a", 0.9467, 0, 0.3136], ["I", "2a", 0.2029, 0, 0.0661]], "relaxed_in": "r²SCAN+rVV10", "starting_structure": "a calculated one, made by putting other elements into a structure from the Materials Project or the Crystallography Open Database and relaxing it with the learned potential PET-OMat"}, "values": {"filled_shells": {"Cu 3d": {"electrons_per_atom": 9.8, "centre_eV": -1.6, "lower_mark_eV": -3.4, "upper_mark_eV": -0.7}, "Al 3p": {"electrons_per_atom": 1.7, "centre_eV": null, "lower_mark_eV": null, "upper_mark_eV": -2.6}, "Se 4p": {"electrons_per_atom": 4.7, "centre_eV": -3.76, "lower_mark_eV": -6.2, "upper_mark_eV": -1.5}, "I 5p": {"electrons_per_atom": 5.2, "centre_eV": -3.2, "lower_mark_eV": -5.3, "upper_mark_eV": -1.1}}, "shares_within_0.3_eV_of_the_valence_band_top_percent": {"Cu 3d": 50, "Se 4p": 39, "I 5p": 6, "Al 3p": 2, "the rest": 2}, "shares_within_0.3_eV_of_the_conduction_band_bottom_percent": {"Al 3p": 32, "Se 4p": 12, "I 5p": 2, "Cu 3d": 1, "the rest": 53}, "shares_of_the_highest_filled_state_percent": {"Cu 3d": 47, "Se 4p": 44, "I 5p": 7, "Al 3p": 1, "the rest": 1}, "shares_of_the_lowest_empty_state_percent": {"Se 4p": 12, "Al 3p": 5, "I 5p": 2, "Cu 3d": 1, "the rest": 80}}, "ground_state": {"method": "r²SCAN+rVV10", "program": "our DFT code", "energy_above_hull_meV_per_atom": 28, "magnetic_order": "none"}, "notes_on_the_results": {"notes": ["Part of Al 3p lies far down, among the s bands, which pull its lower mark down to −14.1 eV, and can pull its centre too, which comes out at −6.80 eV, so neither is given as a value.", "The rest of the states lies in shells that aren't named, such as most elements' outer s, or in no orbital, as between the atoms. At the conduction-band bottom it is so large that the named shells are a poor description. Most metals' empty p shells aren't projected on, so their neighbours' counts and shares take in part of that weight."]}, "run_times": {"this_property": ["Our DFT code, r²SCAN+rVV10 single point with density of states (7 atoms, 196 k-points, 1,800-point k-mesh for the density of states): 66 s on 16 vCPUs (Intel Xeon)."]}}